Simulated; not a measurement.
{"formula": "ScRu5Al4", "space_group": "P4/mmm", "property": "electric field gradients and quadrupole couplings", "method": {"name": "r²SCAN", "program": "dft", "known_error": "In our tests on 74 crystals, 83 quadrupole couplings of various elements lay typically 10% from the measured ones, and within 25% four times in five, though small ones can be far off."}, "notes": ["The gradients are for atoms at rest. Vzz is the tensor's principal value of largest size. A coupling is the size of eQVzz/h, for the isotope's tabulated quadrupole moment Q (Stone, IAEA, INDC(NDS)-0833, 2021). A site's number counts its element's sites in the structure's order."], "caution": "Some of these results are doubtful; see the notes after them.", "values": {"sites": {"Sc": {"Vzz_1e21_V_per_m2": -0.8, "asymmetry": 0.0, "isotope": "45Sc", "quadrupole_coupling_size_MHz": 4.27, "highest_NQR_line_MHz": 0.914}, "Ru1": {"Vzz_1e21_V_per_m2": -1.08, "asymmetry": 0.0, "isotope": "101Ru", "quadrupole_coupling_size_MHz": 12.0, "highest_NQR_line_MHz": 3.59}, "Ru2": {"Vzz_1e21_V_per_m2": 1.13, "asymmetry": 0.0, "isotope": "101Ru", "quadrupole_coupling_size_MHz": 12.6, "highest_NQR_line_MHz": 3.78}, "Ru3": {"Vzz_1e21_V_per_m2": -0.52, "asymmetry": 0.0, "isotope": "101Ru", "quadrupole_coupling_size_MHz": 5.77, "highest_NQR_line_MHz": 1.73}, "Al1": {"Vzz_1e21_V_per_m2": -0.29, "asymmetry": 0.0, "Vzz_axis": "along c", "isotope": "27Al", "quadrupole_coupling_size_MHz": 1.02, "highest_NQR_line_MHz": 0.307}, "Al2": {"Vzz_1e21_V_per_m2": -0.03}}}, "structure": {"cell": {"a": 3.033, "c": 15.087}, "sites": [["Sc", "1a", 0, 0, 0], ["Ru", "1d", 0.5, 0.5, 0.5], ["Ru", "2h", 0.5, 0.5, 0.1118], ["Ru", "2h", 0.5, 0.5, 0.3054], ["Al", "2g", 0, 0, 0.208], ["Al", "2g", 0, 0, 0.4025]], "relaxed_in": "r²SCAN", "starting_structure": "a calculated one from the Alexandria database"}, "ground_state": {"method": "r²SCAN", "program": "dft", "energy_above_hull_meV_per_atom": 30, "magnetic_order": "none"}, "notes_on_the_results": {"notes": ["At Al2, a coarser mesh of k-points changes the gradient by 20%.", "By Löwdin's projections, Al1's p orbital along the axis of Vzz holds 0.75 electrons, and the two across it 0.71 each on average; Al2's p orbital along the axis of Vzz holds 0.71 electrons, and the two across it 0.71 each on average. These counts move charge from anions to cations, so they compare only between sites with like neighbours, and to about 0.03 electron. In our tests an imbalance of under 0.2 electron followed the gradient poorly.", "At Sc, Ru1, Ru2 and Ru3, a coarser mesh of k-points may change the gradient by up to a quarter, or by 0.04 × 10²¹ V/m² where it is small.", "At Al2 the asymmetry comes out as 0.00, with Vzz along c, and 27Al's coupling and highest NQR line as 0.096 and 0.029 MHz. Only Vzz is given as a value, and it shows only that the gradient is near zero, since in a metal so small a one may be mostly the k-mesh's noise."]}, "run_times": {"this_property": ["r²SCAN single point with electric field gradients (10 atoms, 2,888 k-points): 14 s on 16 vCPUs (AMD EPYC).", "r²SCAN single point with electric field gradients (10 atoms, 1,350 k-points): 30 s on 4 vCPUs (AMD EPYC).", "r²SCAN single point (10 atoms, 676 k-points): 23 s on 4 vCPUs (AMD EPYC).", "Together these used 7.3 vCPU-minutes."]}}